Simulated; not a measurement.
{"step": "Sc(CH3)Br2* → ScBr2* + CH3*", "face": "Al₃Sc(111)", "about": "Part of a network of reactions for the thermal atomic layer deposition of Al3Sc on itself. The slab was cut from the crystal at rev-vdW-DF2's lattice (a = 4.094 Å), and is 7.3 Å thick, with its lowest 50% of atoms held and Al and Sc outermost. In rev-vdW-DF2 it had the lowest surface energy of 9 endings of 5 low-index faces that aren't polar, each in its smallest cell, at chemical potentials midway between those of the film's equilibria with its two neighbouring solids. In rev-vdW-DF2's tests of this slab with Cl, CO and an adatom, a finer k-mesh than the energies' moved an energy of adsorption by up to 0.03 eV (2.3%), a wider cell (where the site was the same) by 0.04 eV (2.8%), and more held layers by 0.11 eV (7.6%), where the percentages are of those energies' mean size.", "method": "Plane-wave PAW DFT in our DFT code. rev-vdW-DF2 made the structures and vibrations, from starts that learned potentials proposed, and r²SCAN+rVV10, optB88-vdW and RPBE are single points on those structures. optB88-vdW is close kin to rev-vdW-DF2, so their agreement shows little, and RPBE has no dispersion, so it binds large fragments too weakly. A star marks what is adsorbed. Each fragment is alone in its cell on a clean face, where a film that grows is crowded and rough. Energies are electronic, with no zero-point energy unless they say so. The slab is Al48Sc16, with its lowest 32 atoms held, in a cell of 1.16 nm² by 22.5 Å, with a dipole correction. Its k-mesh is 2×2 shifted for structures and 3×3 shifted for energies, which are extrapolated from a Gaussian smearing of 0.2 eV. Each energy had a search for lower electronic states. rev-vdW-DF2's also tested for a magnet, and the other methods have spin only where it found one. Wavenumbers are with the slab held still, so by the reduced mass the stretch of a bond to one of its atoms is too low, by up to about half where that atom is much the lighter. Reactants and products are each at their lowest found, and apart, from runs that aren't among those timed here. Atoms count as bonded within 1.22 times the sum of their covalent radii plus 0.1 Å, and hollows of different stacking aren't told apart.", "search": "The learned potential PET-MAD began 18 scans and 40 guesses with the bonds half made, and refined the lowest, which it also tried at 24 other places. Another learned potential climbed from 32 copies of the lowest tops. DFT tried 4 of the lowest paths, and a lower one may exist. Moves between sites and conformers are taken to be faster than the step. One calculator jumped between all these structures, which is the likely cause of any warning on its trajectory's energy.", "known_errors": ["Against 15 barriers of small molecules on Ru, Rh, Ir and NiAl, derived from measurements (three are those of functionals that match molecular beams, one of them RPBE), the mean absolute error was 0.41 eV (46% of the mean size) in rev-vdW-DF2, 0.50 (55%) in r²SCAN+rVV10, 0.35 (39%) in optB88-vdW and 0.16 (18%) in RPBE. On average rev-vdW-DF2 put the 7 from the gas 0.56 eV (77%) too low, the 5 splittings on the surface 0.29 eV (31%) too low and the 3 recombinations 0.28 eV (22%) too high. In rev-vdW-DF2, 29 differences between them of over 0.2 eV (0.87 on average) were 58% off, and 86% had the right sign. So rev-vdW-DF2 missed our pass mark (0.2 eV and 25%, with differences under 50% off and 85% right in sign). RPBE met it. Trends between faces are barely tested. No measured case had a halogen, a precursor or a large ligand, or was on Mo or a silicide.", "In all 26 whole reactions that were checked against tabulated enthalpies (of metal halides, carbonyls and RuO₄), all four methods put the way from the gaseous precursor to the film too far uphill, by a mean 1.6 to 1.9 eV a molecule (47% to 57% of the mean size). Their spread doesn't show this error, and how it's shared among the steps is unknown.", "A random 162 steps were searched again on PET-MAD alone, about three times as hard and from another seed. In rev-vdW-DF2 its top was over 0.1 eV lower (about 14% of a typical barrier) in 24, and that much higher in 11. Only 10 of the lower ones were converged saddles that lead to the products, and those were at most 0.5 eV lower.", "As a test of the program alone, VASP made r²SCAN+rVV10 single points on the same structures for 1099 steps of smaller fragments without spin. Its barriers differed from our DFT code's by a mean 0.004 eV (0.6% of their mean size), and by at most 0.03."], "outcome": "The top is a saddle that was converged on DFT's forces, with a negative curvature along its mode. DFT relaxations from its two sides gave the structures before and after it. Those could stop at 0.05 eV/Å, so either may be a shelf and no true minimum.", "top_above_the_reactants_eV": {"rev-vdW-DF2": 0.58, "r²SCAN+rVV10": 0.62, "optB88-vdW": 0.63, "RPBE": 0.61, "range": "0.05 eV, 8% of their mean size (0.05 eV without RPBE)"}, "reaction_energy_eV": {"rev-vdW-DF2": 0.13, "r²SCAN+rVV10": 0.1, "optB88-vdW": 0.16, "RPBE": 0.1, "range": "0.06 eV, 49% of their mean size (0.06 eV without RPBE)", "signs": "agree"}, "rates": {"about": "By transition-state theory, at kT/h over the highest in free energy of the top and the two sides, with no tunnelling, diffusion or count of equivalent paths. Where two fragments meet, a constant is per site, and is to be multiplied by both coverages. The adsorbate's atoms vibrate harmonically on a rigid slab, with imaginary modes and those under 50 cm⁻¹ raised to that, which understates the entropy of what is loosely bound.", "°C": [200, 300, 400], "forward": {"rev-vdW-DF2_zero_point_change_to_the_top_eV": -0.02, "rev-vdW-DF2_prefactor_over_the_top_at_300_°C_per_s": "6.5e+12", "log10_rate_constant_per_s": {"rev-vdW-DF2": [6.8, 7.9, 8.6], "r²SCAN+rVV10": [6.4, 7.5, 8.3], "optB88-vdW": [6.3, 7.5, 8.3], "RPBE": [6.4, 7.6, 8.4], "range": [0.5, 0.4, 0.3], "range_without_RPBE": [0.5, 0.4, 0.3]}}, "backward": {"rev-vdW-DF2_zero_point_change_to_the_top_eV": -0.05, "rev-vdW-DF2_prefactor_over_the_top_at_300_°C_per_s": "8.6e+12", "log10_rate_constant_per_s": {"rev-vdW-DF2": [8.6, 9.4, 9.9], "r²SCAN+rVV10": [7.9, 8.8, 9.4], "optB88-vdW": [8.5, 9.3, 9.9], "RPBE": [7.9, 8.8, 9.5], "range": [0.7, 0.6, 0.5], "range_without_RPBE": [0.7, 0.6, 0.5]}}}, "in_rev-vdW-DF2": {"apart": {"Sc(CH3)Br2*": "Sc to 3 Al and 1 Sc; Br to 1 Sc (×2); C to 1 Sc", "ScBr2*": "Sc to 3 Al and 2 Sc; Br to 1 Sc (×2)", "CH3*": "C to 1 Al and 1 Sc; H to 1 Sc"}, "along_the_path": {"before": {"eV_against_the_top_on_the_structures_mesh": -0.22, "parting_Sc1–C4_Å": 2.62, "bonded": "Sc to 3 Al and 1 Sc; Br to 1 Sc (×2); C to 1 Al and 1 Sc; H to 1 Sc"}, "top": {"eV_against_the_top_on_the_structures_mesh": 0.0, "parting_Sc1–C4_Å": 3.07, "bonded": "Sc to 3 Al and 2 Sc; Br to 1 Sc (×2); C to 1 Sc"}, "after": {"eV_against_the_top_on_the_structures_mesh": -0.42, "parting_Sc1–C4_Å": 4.11, "bonded": "Sc to 3 Al and 2 Sc; Br to 1 Sc (×2); C to 1 Al and 1 Sc; H to 1 Sc"}}, "at_the_top": {"bonds_to_the_slab_Å": {"Sc1–Al(s)": [2.72, 2.87, 2.89], "Sc1–Sc(s)": [3.71, 3.71], "Br2–Sc(s)": [2.83], "Br3–Sc(s)": [2.83], "C4–Sc(s)": [2.44]}, "own_bonds_Å": {"Sc1–Br2": 2.6, "Sc1–Br3": 2.59, "C4–H5": 1.12, "C4–H6": 1.11, "C4–H7": 1.12}, "bader_charge_e": -0.7, "bader_charges_e": {"Sc1": 1.41, "Br2": -0.69, "Br3": -0.7, "C4": -0.62, "H5": -0.03, "H6": 0.02, "H7": -0.09}, "work_function_eV": {"clean": 4.43, "with_it": 4.29}, "d_band_centre_of_the_bonded_atoms_when_clean_eV": 1.95, "largest_move_of_a_slab_atom_Å": 0.28, "wavenumbers_cm-1": "173i 34 40 56 79 87 93 138 145 180 244 252 304 565 587 1207 1282 1427 2726 2794 2912", "structure_Å": "Sc1 0.00 0.00 2.01; Br2 0.17 -2.48 2.78; Br3 -2.01 1.42 2.81; C4 3.06 0.20 1.79; H5 3.13 1.25 2.16; H6 3.94 -0.31 2.22; H7 2.26 -0.28 2.41; Sc(s) -2.60 1.78 0.06; Sc(s) 0.23 -3.13 0.03; Al(s) 0.26 1.85 -0.17; Al(s) 1.71 -0.70 -0.21; Al(s) -1.26 -0.71 -0.29; Sc(s) 3.12 1.76 -0.09"}}, "run_times": ["a search for a fragment's poses with the learned potential PET-MAD (71 atoms): 396 s on 16 vCPUs (AMD EPYC).", "a search for a step's saddles with the learned potential PET-MAD (71 atoms): 628 s on 16 vCPUs (AMD EPYC).", "rev-vdW-DF2 search for a saddle and its ends in our DFT code, with the learned potential PET-MAD choosing the steps, 2 runs (71 atoms): 264 to 360 s each on 16 vCPUs (AMD EPYC).", "rev-vdW-DF2 relaxation of a slab in our DFT code (64 atoms): 17 s on 16 vCPUs (AMD EPYC).", "rev-vdW-DF2 single point on a slab in our DFT code, with a search for lower electronic states, 3 runs (64 to 71 atoms): 12 to 167 s each on 16 vCPUs (AMD EPYC).", "r²SCAN+rVV10 single point on a slab in our DFT code, with a search for lower electronic states, 2 runs (64 to 71 atoms): 69 to 115 s each on 16 vCPUs (AMD EPYC).", "optB88-vdW single point on a slab in our DFT code, with a search for lower electronic states, 2 runs (64 to 71 atoms): 24 to 29 s each on 16 vCPUs (AMD EPYC).", "RPBE single point on a slab in our DFT code, with a search for lower electronic states, 2 runs (64 to 71 atoms): 25 to 26 s each on 16 vCPUs (AMD EPYC).", "searches for saddles and their ends with a learned potential, and not DFT (71 atoms): 23 s on one shared H100.", "rev-vdW-DF2 force constants of an adsorbate by finite differences in our DFT code, 2 runs (71 atoms): 149 to 259 s each on 16 vCPUs (AMD EPYC)."]}